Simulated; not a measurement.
{"formula": "KNaAmTaO5", "space_group": "P4/nmm", "property": "Bader charges", "method": {"name": "r²SCAN, with Bader's analysis of the density", "program": "our DFT code", "known_error": "In our tests on over 100 crystals, our DFT code's and VASP's mean charges of an element differed by 0.01 e in the median, and by about 0.3 e at most, in perchlorates, where our DFT code's match a calculation with all the electrons."}, "notes": ["A Bader charge is not an oxidation state: in a salt it's usually smaller, and in an alloy it also counts how the atoms share the space.", "Our own script averages the atoms' charges, and gives any maximum of the density on a bond between two like atoms of a non-metal or metalloid to those atoms.", "The values leave out spin–orbit coupling.", "The remaining notes are on the crystal's structure and ground state.", "Nearly all the compounds of Am from which the hull is built are copies of like elements' compounds, so a missing competing phase is likelier than usual.", "A partly filled 5f shell has several states in r²SCAN, and a calculation can end in one that is up to 0.1 eV per atom above the lowest, with another gap and another ranking of the magnetic orders. In our tests against measurement, r²SCAN bound trivalent americium too weakly, by about 0.8 eV for each Am atom, and tetravalent by 0.4. So it can make americium divalent where it really isn't.", "The ground state's moments on americium are the spins alone, without the orbital moments that spin–orbit coupling brings. In trivalent americium, the usual kind, the orbital moment cancels the spin, so americium may really have no moment.", "r²SCAN puts the filled 5f levels of americium too high and the empty ones too low, so the real gap may be much wider than r²SCAN's, as it was by 1.5 to 2 eV in our tests of three dioxides.", "With spin–orbit coupling a gap in r²SCAN is usually too narrow, so it needn't be nearer the real one than the gap without.", "r²SCAN can choose the wrong magnetic order, or give one to a crystal that really has none."], "values": {"mean_charges_e": {"K": 0.85, "Na": 0.87, "Am": 2.11, "Ta": 2.82, "O": -1.33}, "mean_basin_volumes_Å3": {"K": 20.0, "Na": 8.0, "Am": 17.3, "Ta": 10.5, "O": 15.7}}, "structure": {"origin_choice": 2, "cell": {"a": 5.716, "c": 8.224}, "sites": [["K", "2a", 0.75, 0.25, 0], ["Na", "2c", 0.25, 0.25, 0.242], ["Am", "2b", 0.75, 0.25, 0.5], ["Ta", "2c", 0.25, 0.25, 0.742], ["O", "2c", 0.25, 0.25, 0.9659], ["O", "8j", 0.0192, 0.0192, 0.6714]], "relaxed_in": "r²SCAN", "starting_structure": "a guess, made by putting other elements into another crystal's structure, with its cell estimated from like compounds, by learned potentials and a fit to DFT's volumes"}, "ground_state": {"method": "r²SCAN", "program": "our DFT code", "energy_above_hull_meV_per_atom": 0, "magnetic_order": "antiferromagnetic"}, "run_times": {"this_property": ["Our DFT code, r²SCAN single point with Bader charges (18 atoms, 150 k-points, spin-polarised): 98 s on 4 vCPUs (Intel Xeon)."]}}